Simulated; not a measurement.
{"formula": "Ni3Rh13", "space_group": "Amm2", "property": "orbital make-up of the electronic states", "method": {"name": "r²SCAN, with Löwdin's projections of the states", "program": "our DFT code", "known_error": "In our tests on 61 crystals, our DFT code and VASP agreed within 0.05 eV on a centre and 1 point on a share nine times in ten, but another choice of orbitals often changes a share by 10 to 60% of itself, and typically moves a centre by 0.1 eV, or by 0.3 for an early metal's d and 0.7 for a metal's p."}, "notes": ["Our DFT code projects the states on free atoms' orbitals, made orthogonal by Löwdin's method, and our own script averages over energy, so counts and shares are approximate.", "A shell's centre is the mean energy of the middle 80% of its filled states, over all its element's atoms, and its marks are the means around their 10% and 90% points. Its count includes its share of the bonds, so a formally empty shell has one too.", "Energies are from the Fermi level, and states are counted down to −12 eV. A shell may have gaps between its marks, so its centre is a mean and needn't be a level. Weight in a distant band can pull a mark far out, and the centre too.", "Densities of states are of both spins, and are converged to about 5%, except beside narrow peaks and in dips. Those at the Fermi level are averaged over about 0.1 eV, so beside a steep edge they take in its tail.", "The rest of the states lies in shells that aren't named, such as most elements' outer s, or in no orbital, as between the atoms. Most metals' empty p shells aren't projected on, so their neighbours' counts and shares take in part of that weight.", "The remaining notes are on the crystal's structure and ground state.", "r²SCAN can give a metal moments that are too large, or that the real one lacks, and can choose the wrong order."], "values": {"filled_shells": {"Ni 3d": {"electrons_per_atom": 8.7, "centre_eV": -2.16, "lower_mark_eV": -4.2, "upper_mark_eV": -0.6}, "Rh 4d": {"electrons_per_atom": 8.2, "centre_eV": -3.1, "lower_mark_eV": -5.5, "upper_mark_eV": -0.7}}, "states_at_the_fermi_level_per_eV_per_atom": 1.2, "mean_states_per_eV_per_atom_in_ranges_from_the_fermi_level": {"−1.5 to 0 eV": 1.45, "−0.3 to 0 eV": 1.26, "0 to 0.3 eV": 1.27, "0 to 1.5 eV": 0.97}, "shares_at_the_fermi_level_percent": {"Rh 4d": 78, "Ni 3d": 16, "the rest": 5}, "states_at_the_fermi_level_per_eV_per_atom_of_its_element": {"Ni 3d": 1.05, "Rh 4d": 1.15}}, "structure": {"cell": {"a": 7.501, "b": 7.512, "c": 7.536}, "sites": [["Ni", "2a", 0, 0, 0], ["Ni", "4c", 0.2487, 0, 0.2454], ["Rh", "2a", 0, 0, 0.4961], ["Rh", "2b", 0.5, 0, -0.001], ["Rh", "2b", 0.5, 0, 0.4947], ["Rh", "4c", 0.2484, 0, 0.7487], ["Rh", "4d", 0, 0.2465, 0.2468], ["Rh", "4e", 0.5, 0.2481, 0.2474], ["Rh", "8f", 0.2487, 0.249, 0.9973]], "relaxed_in": "r²SCAN", "starting_structure": "a calculated one from the Alexandria database"}, "ground_state": {"method": "r²SCAN", "program": "our DFT code", "energy_above_hull_meV_per_atom": 33, "magnetic_order": "antiferromagnetic"}, "notes_on_the_results": {"notes": ["Within 1.5 eV of the Fermi level the density of states, per eV and atom and averaged over about 0.1 eV, is highest (1.65) at −1.25 eV. Within 1.5 eV of the Fermi level it is lowest (0.25) at the upper end of that range."]}, "run_times": {"this_property": ["Our DFT code, r²SCAN single point with density of states (32 atoms, 147 k-points, 845-point k-mesh for the density of states, spin-polarised): 6.8 min on 16 vCPUs (AMD EPYC)."]}}